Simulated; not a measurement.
{"property": "how strain changes a hop's barrier", "host": "zinc-blende BN", "formula": "BN", "defect": "Al on a site of B paired with a vacancy of B", "symbol": "Al_B–v_B", "method": "Plane-wave PAW DFT, in a supercell of 256 sites with one k-point away from Γ, Gaussian smearing of 0.01 eV and no symmetry, at 0 K and without vibrations, dispersion or spin–orbit coupling. The starts are the lowest form and the highest saddle of the lowest path for long-range travel that a search with elastic bands had found in r²SCAN, without strain and with an older build. That path keeps the vacancy within 3.7 Å of the guest. r²SCAN relaxed the atoms to 0.005 eV/Å without strain, and to 0.01 at each strain of the series. The saddle, to twice those forces, came from a minimum-mode search that tested its curvature and order once but not its ends, and was mostly followed by relaxations across that mode and our own Newton steps along it. HSE06 and PBEsol each moved the atoms again, without strain. Each method has its own lattice and elastic constants, and its cutoff's middle is 570 eV in r²SCAN, 510 eV in HSE06 and 510 eV in PBEsol. Each relaxed cell was searched for lower electronic states. A strained one starts from the unstrained structure and magnetic order, so another form may come lower under strain. Dipoles come from the stress less the perfect supercell's, averaged over the defect's own symmetry. Charged formation energies have Kumagai and Oba's correction, with r²SCAN's static permittivity and its slope in the strain. Their dipoles take the band edge's own slope, in place of the program's estimated offset. A barrier is a plain difference of energies.", "known_error": "This kind missed its check against measurements. The main methods missed five measured migration volumes, all small, by 93% of their mean size on average. Only one was in a host with a gap, germanium, where r²SCAN has the right sign but over twice the size. No saddle's anisotropy was checked. A migration volume can depend on the supercell's size, mostly in oxides and Ge. In r²SCAN a larger supercell changed 13 of 77 migration volumes by over 10% and 0.5 Å³, with a median of 19% among those. Ten of them were among the 32 in oxides, and two among the five in Ge.", "definitions": "Strain and stress are positive in tension. The conventional cell's a lies along x and its b in the plane of x and y, and tensors are listed as xx, yy, zz, yz, xz and xy. The elastic dipole is minus the formation energy's slope in the strain, with the atoms' chemical potentials fixed. The relaxation volume is that energy's slope in the pressure, where 1 Å³ is 6.24 meV/GPa. It's the crystal's change of volume at a fixed number of sites. An atom's listed neighbours are only its nearest, and may leave out bonds that are over about a tenth longer. So these volumes and the series leave out the new site that a vacancy's atom may take elsewhere, which its formation volume and enthalpy would include. A charged defect's values depend on where its electrons go, and have the Fermi level tied to the valence band's top unless they name the conduction band. Where a strain splits either edge, dipoles and slopes take its mean. The barrier is the saddle's energy over the lowest form's, which needn't lie beside it, and leaves out the defect's formation. The migration dipole is the saddle's less the mean over the lowest form's orientations, and a positive migration volume means that pressure raises the barrier. Under biaxial strain the crystal is a film on the named plane with a free face, and under uniaxial stress a bar along the named direction with free sides, both by linear elasticity. Slopes are for the printed orientation under each equivalent plane or direction. The series takes at each sign the one that lowers the energy most, as if the defect could turn, and does so for the form and the saddle separately, so it gives the easiest copy of this hop, which needn't be enough for long-range travel. The barrier's slopes hold only while a strain splits the lowest form's orientations by less than kT.", "notes": ["Another form lay within 0.15 eV of the lowest, and could fall below it under strain.", "This charge needn't be the stable one at a given Fermi level."], "host_crystal": {"space_group": "F-43m", "a_b_c_Å": {"r²SCAN": [3.61, 3.61, 3.61], "HSE06": [3.596, 3.596, 3.596], "PBEsol": [3.606, 3.606, 3.606]}, "volume_per_atom_Å3": {"r²SCAN": 5.88, "HSE06": 5.81, "PBEsol": 5.86}, "bulk_modulus_GPa": {"r²SCAN": 390, "HSE06": 404, "PBEsol": 386}, "elastic_constants_in_r²SCAN_GPa": {"C11": 823, "C12": 174, "C44": 467}, "band_gap_eV": {"r²SCAN": 5.0, "HSE06": 5.8, "PBEsol": 4.29}, "gap_under_pressure_meV_per_GPa": {"r²SCAN": 3.3, "HSE06": 3.3, "PBEsol": 2.7}}, "lowest_form": {"charge": -3, "net_spin_μB": 0, "structure_in_r²SCAN": {"point_group_within_0.04_Å": "m", "in_words": "One Al has 4 N at 1.68 to 1.83 Å, and lies 0.16 Å from a site of B, which in the perfect crystal has 4 neighbours at a mean 1.56 Å. A site of B, which in the perfect crystal has 4 neighbours at a mean 1.56 Å, is empty, with 4 N at 1.66 to 1.72 Å from its middle.", "nearest_atoms_Å": ["Al -0.85 -0.85 0.00", "N 0.01 0.01 -1.16", "N 1.82 -0.15 0.99", "N -0.15 1.82 0.99", "N 1.84 1.84 -1.00", "N 0.06 -1.97 1.01", "N -1.97 0.06 1.01", "N -1.94 -1.94 -0.99"]}, "Bader_charges_and_volumes_in_r²SCAN": "Al +2.51 e and 3.1 Å³; the perfect host's B +2.26 e and 1.5 Å³; the perfect host's N -2.26 e and 10.3 Å³", "elastic_dipole_eV": {"r²SCAN": [26.6, 26.6, 34.1, -2.9, -2.9, -4.6], "HSE06": [27.2, 27.2, 35.0, -3.1, -3.1, -4.8], "PBEsol": [25.3, 25.3, 32.7, -3.0, -3.0, -4.6]}, "relaxation_volume_Å3": {"r²SCAN": 11.9, "HSE06": 11.8, "PBEsol": 11.5}, "relaxation_volume_with_the_Fermi_level_at_the_conduction_band_Å3": {"r²SCAN": 10.3, "HSE06": 10.2, "PBEsol": 10.2}}, "saddle": {"charge": -3, "net_spin_μB": 0, "structure_in_r²SCAN": {"point_group_within_0.04_Å": "1", "in_words": "One Al has 4 N at 1.72 to 1.80 Å, and lies on a site of B, which in the perfect crystal has 4 neighbours at a mean 1.56 Å. One B lies between the sites, with 1 N at 1.38 Å. A site of B, which in the perfect crystal has 4 neighbours at a mean 1.56 Å, is empty, with 4 N at 1.58 to 1.71 Å from its middle. A site of B, which in the perfect crystal has 4 neighbours at a mean 1.56 Å, is empty, with 4 N at 1.64 to 1.71 Å from its middle.", "nearest_atoms_Å": ["Al 0.09 -0.62 -1.98", "B -0.24 0.21 0.68", "N 1.14 0.20 0.65", "N -1.02 0.22 -0.96", "N -0.89 0.30 2.41", "N -0.90 -1.58 0.57", "N -0.91 2.02 0.76", "N 1.07 -1.68 2.53", "N 1.08 2.08 -1.25", "N 1.10 -1.70 -1.04", "N 1.10 0.32 -3.06", "N -0.91 -1.68 -3.04"]}, "Bader_charges_and_volumes_in_r²SCAN": "Al +2.51 e and 3.1 Å³; B +2.09 e and 2.1 Å³", "elastic_dipole_eV": {"r²SCAN": [43.1, 23.9, 22.5, -1.2, -3.7, -1.1], "HSE06": [43.7, 24.3, 22.6, -1.3, -4.0, -1.2], "PBEsol": [41.2, 22.5, 21.3, -1.3, -3.8, -1.3]}, "relaxation_volume_Å3": {"r²SCAN": 12.2, "HSE06": 12.0, "PBEsol": 11.8}, "relaxation_volume_with_the_Fermi_level_at_the_conduction_band_Å3": {"r²SCAN": 10.6, "HSE06": 10.4, "PBEsol": 10.4}}, "hop": {"largest_moves_between_its_ends": "B by (0.0, -1.8, 1.7) Å", "barrier_eV": {"r²SCAN": 3.34, "HSE06": 3.37, "PBEsol": 3.1}, "migration_dipole_eV": {"r²SCAN": [14.1, -5.1, -6.6, -1.2, -3.7, -1.1], "HSE06": [14.0, -5.5, -7.2, -1.3, -4.0, -1.2], "PBEsol": [13.5, -5.2, -6.4, -1.3, -3.8, -1.3]}, "migration_volume_Å3": {"r²SCAN": 0.3, "HSE06": 0.2, "PBEsol": 0.3}, "slopes_of_the_barrier": {"meV_per_%_of_biaxial_strain": {"(0 0 1)": {"r²SCAN": -117, "HSE06": -117, "PBEsol": -112}, "(0 1 0)": {"r²SCAN": -97, "HSE06": -93, "PBEsol": -95}, "(1 0 0)": {"r²SCAN": 176, "HSE06": 188, "PBEsol": 178}}, "meV_per_%_of_strain_under_uniaxial_stress": {"[1 1 0]": {"r²SCAN": -48, "HSE06": -47, "PBEsol": -44}, "[1 -1 0]": {"r²SCAN": -70, "HSE06": -71, "PBEsol": -69}, "[1 0 -1]": {"r²SCAN": -86, "HSE06": -86, "PBEsol": -86}, "[0 1 1]": {"r²SCAN": 101, "HSE06": 108, "PBEsol": 102}, "[0 1 -1]": {"r²SCAN": 77, "HSE06": 82, "PBEsol": 77}, "[1 0 1]": {"r²SCAN": -12, "HSE06": -8, "PBEsol": -10}}}, "classical_rates_with_an_assumed_prefactor_of_1e13_per_s": {"at_400_°C": {"log10_of_hops_per_s": {"r²SCAN": -12.0, "HSE06": -12.2, "PBEsol": -10.2}, "factor_at_1_GPa_of_pressure": {"r²SCAN": 0.97, "HSE06": 0.98, "PBEsol": 0.97}, "range_of_the_methods_in_decades": 2.0}}}, "agreement_of_the_methods": "Each of the defect's volumes and slopes has 3 methods. Of the 13 that aren't close to zero, they agree on every sign, and their range is a median 4% of the largest size.", "series_in_r²SCAN": {"hydrostatic_pressure": {"volume_change_%": [-1.5, 0.0, 1.5], "pressure_GPa": [6.04, 0.0, -5.69], "lowest_form": {"mean_distance_from_Al_to_its_4_nearest_N_Å": [1.749, 1.757, 1.765], "mean_distance_from_an_empty_site_of_B_to_its_neighbours_Å": [1.685, 1.701, 1.717]}, "saddle": {"mean_distance_from_Al_to_its_4_nearest_N_Å": [1.749, 1.757, 1.765], "mean_distance_from_an_empty_site_of_B_to_its_neighbours_less_any_that_has_left_its_site_Å": [1.647, 1.659, 1.672]}, "barrier_eV": [3.352, 3.341, 3.328]}, "biaxial_strain_on_(0 0 1)_unless_another_is_named": {"strain_%": [-2.0, -1.0, 0.0, 1.0, 2.0], "stress_GPa": [-19.91, -9.59, 0.0, 8.9, 17.17], "volume_change_per_unit_strain": 1.58, "lowest_form": {"plane": ["(0 0 1)", "(0 0 1)", null, "(0 1 0)", "(0 1 0)"], "mean_distance_from_Al_to_its_4_nearest_N_Å": [1.745, 1.751, 1.757, 1.766, 1.776], "mean_distance_from_an_empty_site_of_B_to_its_neighbours_Å": [1.673, 1.686, 1.701, 1.719, 1.737]}, "saddle": {"plane": ["(1 0 0)", "(1 0 0)", null, "(0 0 1)", "(0 0 1)"], "mean_distance_from_Al_to_its_4_nearest_N_Å": [1.742, 1.75, 1.757, 1.766, 1.775], "mean_distance_from_an_empty_site_of_B_to_its_neighbours_less_any_that_has_left_its_site_Å": [1.635, 1.647, 1.659, 1.673, 1.688]}, "barrier_eV": [3.126, 3.234, 3.341, 3.249, 3.136]}, "uniaxial_stress_along_[1 1 0]_unless_another_is_named": {"strain_%": [-1.0, 0.0, 1.0], "stress_GPa": [-9.6, 0.0, 8.99], "volume_change_per_unit_strain": 0.79, "lowest_form": {"direction": ["[1 1 0]", null, "[1 0 -1]"], "mean_distance_from_Al_to_its_4_nearest_N_Å": [1.756, 1.757, 1.763], "mean_distance_from_an_empty_site_of_B_to_its_neighbours_Å": [1.695, 1.701, 1.71]}, "saddle": {"direction": ["[0 1 1]", null, "[1 0 -1]"], "mean_distance_from_Al_to_its_4_nearest_N_Å": [1.754, 1.757, 1.762], "mean_distance_from_an_empty_site_of_B_to_its_neighbours_less_any_that_has_left_its_site_Å": [1.653, 1.659, 1.667]}, "barrier_eV": [3.322, 3.341, 3.297]}}, "run_times": ["r²SCAN relaxation and search for lower states of the perfect supercell, in the DFT code (256 atoms): 100 s on 8 vCPUs (AMD EPYC).", "r²SCAN relaxation and search for lower states, in the DFT code (255 atoms): 212 s on 8 vCPUs (Intel Xeon).", "r²SCAN relaxations and searches for lower states under strain of the perfect supercell, in the DFT code, 7 runs (256 atoms): 153 to 431 s each on 8 vCPUs (AMD EPYC).", "r²SCAN relaxations and searches for lower states under strain, in the DFT code (255 atoms): 748 s on 8 vCPUs (AMD EPYC).", "r²SCAN saddle search and search for lower states, in the DFT code (255 atoms): 1,638 s on 8 vCPUs (Intel Xeon).", "r²SCAN saddle searches and searches for lower states under strain, in the DFT code (255 atoms): 1,870 s on 8 vCPUs (Intel Xeon).", "HSE06 relaxation and search for lower states of the perfect supercell, in the DFT code (256 atoms): 29 s on one H200.", "HSE06 relaxation and search for lower states, in the DFT code (255 atoms): 27 s on one H200.", "HSE06 saddle search and search for lower states, in the DFT code (255 atoms): 26 s on one H200.", "PBEsol relaxation and search for lower states of the perfect supercell, in the DFT code (256 atoms): 63 s on 8 vCPUs (AMD EPYC).", "PBEsol relaxation and search for lower states, in the DFT code (255 atoms): 74 s on 8 vCPUs (AMD EPYC).", "PBEsol saddle search and search for lower states, in the DFT code (255 atoms): 146 s on 8 vCPUs (Intel Xeon)."]}